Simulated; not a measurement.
{"material": "amorphous MgSnO₃ on Ge", "family": "amorphous insulators on silicon, germanium and other cubic channels", "design": {"channel": "Ge", "host": "Sn", "guest": "Mg", "share": 0.5, "nitrogen": 0}, "what": "one periodic stack of amorphous MgSnO₃ and Ge(001), with two interfaces", "formula": "Mg29Sn29Ge88O103", "method": "A stack is periodic, with two abrupt interfaces on Ge(001), and has no native oxide, interlayer, hydrogen or fixed charge. The insulator has just enough extra anions to take the electrons of the faces' cut bonds. The insulator was melted and quenched between the faces by the learned potential PET-MAD, with every mass set to 25 u, under restraints that keep the channel whole, its back bonds free of anions, the anions apart and the film unpolarised. Then r²SCAN relaxed it for up to about eight steps at one k-point, with the channel's inner planes held, and lined up the two sides by the potentials at their atoms. The insulator's edges are medians over 6 cells of the glass alone, which PET-MAD quenched and r²SCAN relaxed. They are from PBE0 with 1/ε∞ of exact exchange, in one snapshot of PET-MAD's zero-point and 300 K vibrations. The channel's edges are HSE06's at r²SCAN's lattice, with the valence edge raised as spin–orbit coupling raises r²SCAN's. The code is our DFT code, but for the channel's lattice and spin–orbit shift and the glass's ε∞, which are VASP's.", "check_against_measurements": {"summary": "This method failed its check, against internal photoemission from one group on 12 channels and photoemission from seven groups on silicon. Between channels, a change in the insulator's conduction edge over the channel's valence edge was 0.68 eV off (root mean square), where 0.5 was allowed and predicting no change gives 0.70. A change of insulator was 0.69 eV off for electrons, against 0.64, and 0.87 for holes, against 0.92. Without silica, both were about twice as far off as predicting no change. Against internal photoemission, the conduction edges of insulators other than silica lay 0.5 eV too low on silicon, on average, and 0.5 eV too high on germanium. Barriers for holes were 0.7 eV too high on average, and Al₂O₃'s and HfO₂'s on silicon 0.9 to 2.3 eV too high. Nine of the alloy channels weren't compared, SiGe among them. The channel's gap, which the barrier for electrons subtracts, is unchecked, as are the density, the permittivity and the bonds.", "properties": {}}, "caveats": ["The potential feels no long-range field, and it sets where the ions near the interface end up, and so the interface's dipole. Melting eight pairs again in r²SCAN moved their mean barriers by up to 0.7 eV, and the standard errors leave that out.", "A stack has a gap if r²SCAN gives it over 0.3 eV at its one k-point. The others are averaged in, and the mean is unsound if they are the majority.", "By our own rule, a cell is partly crystallised if its cations' strongest Bragg peak is over half a perfect crystal's. Glassy ones have 0.15 to 0.4 of it, and some lie between.", "The hybrid's gaps of these glasses can miss those of real films by about 2 eV either way. Silica's is 9.9 eV against a measured 8.9 (Afanas'ev and Stesmans, 2000)."], "this_stack": {"electron_barrier_ev": -0.254, "hole_barrier_ev": 3.637, "r2scan_gap_at_one_k_point_ev": 0.383}, "mean_of_all_stacks": {"electron_barrier_ev": null, "hole_barrier_ev": null, "percent_with_a_gap": 30.0}, "partly_crystallised": false, "strongest_bragg_peak_of_the_cations": 0.265, "mean_atom_of_the_channel_faces": {"bonds_to_insulator_anions": 2.125, "bonds_to_insulator_cations": 0.312, "bonds_along_the_face": 0.0, "share_with_under_four_bonds": 0.0}, "largest_force_left_ev_angstrom": 0.03, "quench_ps": 14.7, "structure_from_learned_potential": {"lattice_angstrom": [[11.361, 0.0, 0.0], [0.0, 11.361, 0.0], [0.0, 0.0, 32.385]], "sites_fractional": [["Ge", 0.9903, 0.9848, 0.4466], ["Ge", 0.2852, 0.2465, 0.4398], ["Ge", 0.0001, 0.4833, 0.4346], ["Ge", 0.2752, 0.7688, 0.4339], ["Ge", 0.5017, 0.9842, 0.4337], ["Ge", 0.7872, 0.271, 0.4399], ["Ge", 0.4862, 0.4712, 0.4489], ["Ge", 0.7872, 0.7656, 0.4335], ["Ge", 0.1403, 0.3625, 0.3966], ["Ge", 0.3917, 0.1262, 0.3913], ["Ge", 0.1276, 0.8839, 0.3965], ["Ge", 0.3877, 0.6145, 0.3984], ["Ge", 0.6345, 0.381, 0.4001], ["Ge", 0.8912, 0.1266, 0.3971], ["Ge", 0.6426, 0.8737, 0.3922], ["Ge", 0.8914, 0.6246, 0.3914], ["Ge", 0.008, 0.2509, 0.3515], ["Ge", 0.2538, 0.005, 0.3514], ["Ge", 0.0095, 0.7566, 0.3504], ["Ge", 0.2539, 0.5003, 0.353], ["Ge", 0.5124, 0.2587, 0.3516], ["Ge", 0.7579, 0.0089, 0.3514], ["Ge", 0.5047, 0.7486, 0.3525], ["Ge", 0.7519, 0.5039, 0.3522], ["Ge", 0.125, 0.125, 0.307], ["Ge", 0.375, 0.375, 0.307], ["Ge", 0.125, 0.625, 0.307], ["Ge", 0.375, 0.875, 0.307], ["Ge", 0.625, 0.125, 0.307], ["Ge", 0.875, 0.375, 0.307], ["Ge", 0.625, 0.625, 0.307], ["Ge", 0.875, 0.875, 0.307], ["Ge", 0.0, 0.0, 0.2631], ["Ge", 0.25, 0.25, 0.2631], ["Ge", 0.0, 0.5, 0.2631], ["Ge", 0.25, 0.75, 0.2631], ["Ge", 0.5, 0.0, 0.2631], ["Ge", 0.75, 0.25, 0.2631], ["Ge", 0.5, 0.5, 0.2631], ["Ge", 0.75, 0.75, 0.2631], ["Ge", 0.125, 0.375, 0.2193], ["Ge", 0.375, 0.125, 0.2193], ["Ge", 0.125, 0.875, 0.2193], ["Ge", 0.375, 0.625, 0.2193], ["Ge", 0.625, 0.375, 0.2193], ["Ge", 0.875, 0.125, 0.2193], ["Ge", 0.625, 0.875, 0.2193], ["Ge", 0.875, 0.625, 0.2193], ["Ge", 0.0, 0.25, 0.1754], ["Ge", 0.25, 0.0, 0.1754], ["Ge", 0.0, 0.75, 0.1754], ["Ge", 0.25, 0.5, 0.1754], ["Ge", 0.5, 0.25, 0.1754], ["Ge", 0.75, 0.0, 0.1754], ["Ge", 0.5, 0.75, 0.1754], ["Ge", 0.75, 0.5, 0.1754], ["Ge", 0.125, 0.125, 0.1316], ["Ge", 0.375, 0.375, 0.1316], ["Ge", 0.125, 0.625, 0.1316], ["Ge", 0.375, 0.875, 0.1316], ["Ge", 0.625, 0.125, 0.1316], ["Ge", 0.875, 0.375, 0.1316], ["Ge", 0.625, 0.625, 0.1316], ["Ge", 0.875, 0.875, 0.1316], ["Ge", 0.9946, 0.0015, 0.0856], ["Ge", 0.2542, 0.2503, 0.089], ["Ge", 0.9981, 0.5014, 0.0873], ["Ge", 0.2484, 0.7491, 0.0864], ["Ge", 0.498, 0.003, 0.0855], ["Ge", 0.7531, 0.2504, 0.0868], ["Ge", 0.4987, 0.5041, 0.0861], ["Ge", 0.7407, 0.7614, 0.0866], ["Ge", 0.1316, 0.3768, 0.0463], ["Ge", 0.3907, 0.1491, 0.043], ["Ge", 0.1225, 0.8756, 0.0432], ["Ge", 0.3762, 0.6327, 0.0405], ["Ge", 0.6442, 0.3911, 0.045], ["Ge", 0.8672, 0.1251, 0.0393], ["Ge", 0.6092, 0.8741, 0.0374], ["Ge", 0.8757, 0.6388, 0.0477], ["Ge", 0.0328, 0.231, 0.0039], ["Ge", 0.2582, 0.0104, 0.0089], ["Ge", 0.9935, 0.7473, 0.9986], ["Ge", 0.2637, 0.4818, 0.998], ["Ge", 0.5195, 0.2933, 0.9958], ["Ge", 0.7095, 0.0318, 0.9945], ["Ge", 0.5102, 0.7235, 0.9834], ["Ge", 0.747, 0.5383, 0.9996], ["O", 0.2593, 0.1536, 0.4814], ["O", 0.5789, 0.797, 0.9389], ["O", 0.1049, 0.3029, 0.7761], ["Sn", 0.7238, 0.258, 0.8348], ["Sn", 0.3351, 0.2411, 0.8661], ["O", 0.9026, 0.1114, 0.7519], ["O", 0.212, 0.2395, 0.686], ["O", 0.8334, 0.6734, 0.6206], ["Mg", 0.6616, 0.7577, 0.5197], ["O", 0.6911, 0.92, 0.8606], ["Sn", 0.9234, 0.5976, 0.676], ["Sn", 0.774, 0.527, 0.5942], ["O", 0.6611, 0.6287, 0.5609], ["O", 0.4182, 0.389, 0.8723], ["Sn", 0.9325, 0.2883, 0.7595], ["O", 0.1148, 0.0031, 0.6021], ["Mg", 0.9619, 0.5232, 0.8244], ["Sn", 0.2655, 0.7883, 0.7089], ["O", 0.5412, 0.5696, 0.8958], ["Mg", 0.598, 0.1917, 0.9205], ["O", 0.0727, 0.5207, 0.5629], ["O", 0.3121, 0.6587, 0.8756], ["O", 0.5387, 0.2548, 0.6462], ["Sn", 0.1572, 0.6442, 0.5267], ["O", 0.5018, 0.4497, 0.6921], ["O", 0.4383, 0.9039, 0.8774], ["O", 0.5681, 0.3476, 0.944], ["O", 0.0354, 0.2844, 0.5344], ["Sn", 0.5238, 0.6153, 0.6636], ["Sn", 0.5114, 0.7874, 0.7689], ["O", 0.0144, 0.742, 0.5348], ["O", 0.2058, 0.9103, 0.6664], ["O", 0.3027, 0.5533, 0.5441], ["O", 0.9139, 0.9051, 0.8669], ["O", 0.3423, 0.7187, 0.7621], ["Sn", 0.9373, 0.6496, 0.9156], ["Sn", 0.5451, 0.9275, 0.6677], ["Sn", 0.5498, 0.0077, 0.8422], ["O", 0.4146, 0.1723, 0.7196], ["Mg", 0.159, 0.4682, 0.7553], ["O", 0.6676, 0.0016, 0.7106], ["O", 0.4804, 0.1298, 0.8801], ["Sn", 0.5197, 0.5084, 0.837], ["Mg", 0.3809, 0.1405, 0.5336], ["O", 0.2127, 0.8364, 0.8223], ["Mg", 0.2906, 0.0649, 0.6865], ["O", 0.3845, 0.3548, 0.4589], ["O", 0.8916, 0.3829, 0.4597], ["O", 0.2149, 0.4361, 0.6306], ["O", 0.3413, 0.9406, 0.9719], ["O", 0.6472, 0.4866, 0.6331], ["O", 0.5629, 0.6541, 0.7274], ["O", 0.5292, 0.0129, 0.4868], ["O", 0.6699, 0.4096, 0.8576], ["Sn", 0.6378, 0.1576, 0.6081], ["O", 0.0439, 0.2687, 0.6145], ["Mg", 0.3615, 0.0069, 0.918], ["O", 0.0693, 0.6443, 0.9663], ["O", 0.3172, 0.9816, 0.5465], ["O", 0.7929, 0.7063, 0.884], ["O", 0.7648, 0.4948, 0.7026], ["O", 0.6075, 0.5945, 0.982], ["Sn", 0.1304, 0.145, 0.9233], ["O", 0.9906, 0.5082, 0.8836], ["O", 0.4447, 0.5866, 0.6087], ["Sn", 0.6609, 0.3618, 0.6779], ["O", 0.8138, 0.5195, 0.9496], ["Sn", 0.6761, 0.0674, 0.5212], ["Mg", 0.8006, 0.8714, 0.7335], ["Sn", 0.0772, 0.3563, 0.6657], ["O", 0.8839, 0.7753, 0.9593], ["O", 0.2344, 0.4926, 0.9423], ["Mg", 0.6747, 0.4728, 0.9164], ["Mg", 0.7464, 0.8337, 0.6087], ["O", 0.9059, 0.967, 0.6859], ["O", 0.7141, 0.6891, 0.4702], ["O", 0.6578, 0.9881, 0.6245], ["Mg", 0.9604, 0.4335, 0.5192], ["O", 0.3081, 0.3943, 0.7374], ["Mg", 0.2139, 0.6688, 0.927], ["Sn", 0.261, 0.2252, 0.7513], ["O", 0.2619, 0.2332, 0.5602], ["O", 0.3396, 0.6639, 0.6739], ["O", 0.1014, 0.0334, 0.8182], ["Sn", 0.1566, 0.3598, 0.5762], ["Mg", 0.9008, 0.2597, 0.58], ["Mg", 0.044, 0.1858, 0.8386], ["O", 0.8631, 0.6956, 0.7232], ["Sn", 0.4703, 0.7363, 0.8913], ["O", 0.8814, 0.4497, 0.7753], ["O", 0.4009, 0.996, 0.6383], ["O", 0.7282, 0.1685, 0.8853], ["O", 0.9138, 0.8765, 0.5972], ["Mg", 0.9313, 0.8952, 0.5343], ["O", 0.4353, 0.876, 0.7139], ["Mg", 0.5697, 0.1291, 0.7447], ["Sn", 0.8051, 0.8105, 0.8288], ["O", 0.4917, 0.7607, 0.5277], ["Mg", 0.4193, 0.4653, 0.9285], ["O", 0.8286, 0.4072, 0.5567], ["O", 0.158, 0.2808, 0.8735], ["Mg", 0.7417, 0.8304, 0.9247], ["Sn", 0.4789, 0.5984, 0.5483], ["Sn", 0.8195, 0.1267, 0.6959], ["Sn", 0.0253, 0.9074, 0.6447], ["Mg", 0.2738, 0.6024, 0.6184], ["O", 0.0406, 0.7261, 0.6533], ["Mg", 0.1335, 0.1416, 0.5248], ["O", 0.7241, 0.1799, 0.4771], ["O", 0.6203, 0.144, 0.8043], ["O", 0.772, 0.2268, 0.6446], ["O", 0.0464, 0.2889, 0.9528], ["O", 0.3897, 0.6831, 0.9483], ["Mg", 0.9937, 0.7066, 0.5934], ["Sn", 0.7488, 0.5743, 0.7579], ["Mg", 0.4468, 0.5056, 0.7478], ["O", 0.4629, 0.9526, 0.7917], ["Sn", 0.089, 0.9018, 0.8621], ["O", 0.2207, 0.7512, 0.5883], ["Sn", 0.2636, 0.6673, 0.8169], ["O", 0.9439, 0.2726, 0.698], ["Sn", 0.2695, 0.9198, 0.6011], ["O", 0.0204, 0.0201, 0.4985], ["O", 0.9877, 0.1198, 0.8917], ["O", 0.1159, 0.8177, 0.7374], ["Mg", 0.3793, 0.8686, 0.5084], ["O", 0.3056, 0.1796, 0.9247], ["O", 0.7641, 0.9908, 0.946], ["O", 0.2097, 0.0535, 0.7436], ["O", 0.5436, 0.1393, 0.5557], ["O", 0.3219, 0.1706, 0.8098], ["O", 0.7432, 0.9069, 0.5342], ["O", 0.6049, 0.4859, 0.7818], ["O", 0.6875, 0.8067, 0.7765], ["O", 0.5159, 0.701, 0.828], ["O", 0.3673, 0.5228, 0.8037], ["O", 0.7737, 0.1461, 0.5662], ["O", 0.5318, 0.5064, 0.4981], ["Mg", 0.999, 0.7221, 0.7658], ["O", 0.1103, 0.5948, 0.7948], ["O", 0.1919, 0.9859, 0.9022], ["O", 0.854, 0.6497, 0.8046], ["Mg", 0.3813, 0.3192, 0.6802], ["O", 0.385, 0.8804, 0.4459], ["O", 0.9263, 0.4679, 0.6357], ["Mg", 0.1016, 0.4092, 0.9131], ["O", 0.9145, 0.8703, 0.7812], ["O", 0.6983, 0.2439, 0.724], ["Mg", 0.274, 0.9931, 0.7986], ["O", 0.1299, 0.1039, 0.9863], ["O", 0.6035, 0.1429, 0.9785], ["O", 0.0622, 0.5367, 0.4807], ["O", 0.0609, 0.4981, 0.7054], ["Mg", 0.839, 0.0435, 0.8945], ["O", 0.0805, 0.7413, 0.8915], ["O", 0.2455, 0.7533, 0.4875], ["O", 0.8921, 0.2568, 0.8203], ["O", 0.3908, 0.3928, 0.9857], ["O", 0.6062, 0.7706, 0.6482], ["Mg", 0.0412, 0.9854, 0.7616], ["O", 0.8842, 0.8716, 0.4583]]}, "structure_after_r2scan": {"lattice_angstrom": [[11.361, 0.0, 0.0], [0.0, 11.361, 0.0], [0.0, 0.0, 32.385]], "sites_fractional": [["Ge", 0.979, 0.979, 0.4462], ["Ge", 0.2776, 0.2439, 0.4388], ["Ge", 0.9905, 0.4777, 0.4329], ["Ge", 0.2645, 0.7636, 0.4327], ["Ge", 0.4887, 0.9779, 0.4328], ["Ge", 0.7763, 0.2654, 0.4387], ["Ge", 0.4744, 0.4685, 0.4485], ["Ge", 0.7782, 0.7582, 0.4352], ["Ge", 0.1331, 0.3589, 0.3963], ["Ge", 0.3844, 0.1228, 0.391], ["Ge", 0.1196, 0.8805, 0.3966], ["Ge", 0.3795, 0.6118, 0.3983], ["Ge", 0.6256, 0.3786, 0.4009], ["Ge", 0.8827, 0.1223, 0.397], ["Ge", 0.6356, 0.8687, 0.3937], ["Ge", 0.8836, 0.6227, 0.3917], ["Ge", 0.0025, 0.246, 0.3509], ["Ge", 0.2485, 0.0006, 0.3508], ["Ge", 0.0041, 0.7526, 0.3499], ["Ge", 0.2491, 0.4965, 0.3522], ["Ge", 0.508, 0.2553, 0.3512], ["Ge", 0.7519, 0.003, 0.3512], ["Ge", 0.5003, 0.7452, 0.3522], ["Ge", 0.747, 0.4997, 0.3519], ["Ge", 0.125, 0.125, 0.307], ["Ge", 0.375, 0.375, 0.307], ["Ge", 0.125, 0.625, 0.307], ["Ge", 0.375, 0.875, 0.307], ["Ge", 0.625, 0.125, 0.307], ["Ge", 0.875, 0.375, 0.307], ["Ge", 0.625, 0.625, 0.307], ["Ge", 0.875, 0.875, 0.307], ["Ge", 0.0, 0.0, 0.2631], ["Ge", 0.25, 0.25, 0.2631], ["Ge", 0.0, 0.5, 0.2631], ["Ge", 0.25, 0.75, 0.2631], ["Ge", 0.5, 0.0, 0.2631], ["Ge", 0.75, 0.25, 0.2631], ["Ge", 0.5, 0.5, 0.2631], ["Ge", 0.75, 0.75, 0.2631], ["Ge", 0.125, 0.375, 0.2193], ["Ge", 0.375, 0.125, 0.2193], ["Ge", 0.125, 0.875, 0.2193], ["Ge", 0.375, 0.625, 0.2193], ["Ge", 0.625, 0.375, 0.2193], ["Ge", 0.875, 0.125, 0.2193], ["Ge", 0.625, 0.875, 0.2193], ["Ge", 0.875, 0.625, 0.2193], ["Ge", 0.0, 0.25, 0.1754], ["Ge", 0.25, 0.0, 0.1754], ["Ge", 0.0, 0.75, 0.1754], ["Ge", 0.25, 0.5, 0.1754], ["Ge", 0.5, 0.25, 0.1754], ["Ge", 0.75, 0.0, 0.1754], ["Ge", 0.5, 0.75, 0.1754], ["Ge", 0.75, 0.5, 0.1754], ["Ge", 0.125, 0.125, 0.1316], ["Ge", 0.375, 0.375, 0.1316], ["Ge", 0.125, 0.625, 0.1316], ["Ge", 0.375, 0.875, 0.1316], ["Ge", 0.625, 0.125, 0.1316], ["Ge", 0.875, 0.375, 0.1316], ["Ge", 0.625, 0.625, 0.1316], ["Ge", 0.875, 0.875, 0.1316], ["Ge", 0.9932, 0.0007, 0.0858], ["Ge", 0.252, 0.2522, 0.0891], ["Ge", 0.996, 0.5018, 0.088], ["Ge", 0.2466, 0.7488, 0.0864], ["Ge", 0.4969, 0.0026, 0.0855], ["Ge", 0.7524, 0.2503, 0.0872], ["Ge", 0.4968, 0.5044, 0.0864], ["Ge", 0.7385, 0.7622, 0.0871], ["Ge", 0.1252, 0.3752, 0.0462], ["Ge", 0.3843, 0.1459, 0.0433], ["Ge", 0.1186, 0.8732, 0.0426], ["Ge", 0.3704, 0.6289, 0.0401], ["Ge", 0.6379, 0.3865, 0.0452], ["Ge", 0.8635, 0.1227, 0.0392], ["Ge", 0.6052, 0.8712, 0.0367], ["Ge", 0.8692, 0.635, 0.0482], ["Ge", 0.0276, 0.2278, 0.0046], ["Ge", 0.2518, 0.0101, 0.0091], ["Ge", 0.9863, 0.7413, 0.9991], ["Ge", 0.2587, 0.4763, 0.9989], ["Ge", 0.5126, 0.2832, 0.998], ["Ge", 0.7059, 0.0271, 0.9954], ["Ge", 0.4994, 0.7226, 0.9846], ["Ge", 0.7363, 0.5362, 0.0008], ["O", 0.2474, 0.1524, 0.4809], ["O", 0.571, 0.7864, 0.9383], ["O", 0.0787, 0.284, 0.7762], ["Sn", 0.6996, 0.2515, 0.8347], ["Sn", 0.3176, 0.2284, 0.8648], ["O", 0.8788, 0.0912, 0.7514], ["O", 0.1881, 0.228, 0.6857], ["O", 0.8089, 0.655, 0.6215], ["Mg", 0.6362, 0.7542, 0.5186], ["O", 0.6758, 0.9134, 0.8618], ["Sn", 0.9001, 0.5803, 0.6753], ["Sn", 0.7436, 0.5159, 0.5926], ["O", 0.6357, 0.6301, 0.5633], ["O", 0.409, 0.3709, 0.8711], ["Sn", 0.906, 0.2702, 0.7589], ["O", 0.092, 0.9902, 0.6049], ["Mg", 0.9314, 0.5125, 0.8256], ["Sn", 0.2508, 0.776, 0.7101], ["O", 0.5195, 0.5553, 0.8978], ["Mg", 0.5801, 0.1782, 0.9217], ["O", 0.0476, 0.5185, 0.5634], ["O", 0.2972, 0.651, 0.8753], ["O", 0.5156, 0.2398, 0.6464], ["Sn", 0.1367, 0.6362, 0.5243], ["O", 0.4799, 0.4369, 0.6932], ["O", 0.4221, 0.8907, 0.8771], ["O", 0.5554, 0.336, 0.9448], ["O", 0.0144, 0.2832, 0.5325], ["Sn", 0.502, 0.5982, 0.6631], ["Sn", 0.497, 0.7759, 0.7708], ["O", 0.9989, 0.7369, 0.5347], ["O", 0.1851, 0.8919, 0.6672], ["O", 0.2782, 0.5429, 0.5431], ["O", 0.8962, 0.8986, 0.8659], ["O", 0.3269, 0.7105, 0.7643], ["Sn", 0.9255, 0.642, 0.9169], ["Sn", 0.5228, 0.9147, 0.6676], ["Sn", 0.5329, 0.9951, 0.842], ["O", 0.3914, 0.1609, 0.7195], ["Mg", 0.1305, 0.4514, 0.7559], ["O", 0.644, 0.9929, 0.7088], ["O", 0.4618, 0.1154, 0.8803], ["Sn", 0.504, 0.4982, 0.838], ["Mg", 0.3606, 0.1376, 0.5332], ["O", 0.1911, 0.8249, 0.8221], ["Mg", 0.2622, 0.0531, 0.6854], ["O", 0.3738, 0.3525, 0.4597], ["O", 0.8789, 0.3804, 0.4579], ["O", 0.1885, 0.4279, 0.6306], ["O", 0.3356, 0.9431, 0.9719], ["O", 0.6224, 0.4695, 0.6328], ["O", 0.5572, 0.6386, 0.7325], ["O", 0.5142, 0.0142, 0.4857], ["O", 0.6594, 0.4059, 0.8587], ["Sn", 0.6155, 0.142, 0.6078], ["O", 0.0226, 0.2571, 0.6121], ["Mg", 0.3445, 0.9979, 0.9166], ["O", 0.0596, 0.6359, 0.9667], ["O", 0.2965, 0.9786, 0.5474], ["O", 0.7826, 0.6987, 0.8844], ["O", 0.7421, 0.4754, 0.7021], ["O", 0.5965, 0.5913, 0.9836], ["Sn", 0.1141, 0.1396, 0.9232], ["O", 0.9772, 0.5014, 0.8839], ["O", 0.4202, 0.5737, 0.6085], ["Sn", 0.6389, 0.3439, 0.6778], ["O", 0.8011, 0.5164, 0.9503], ["Sn", 0.6587, 0.0644, 0.5196], ["Mg", 0.7842, 0.8562, 0.7336], ["Sn", 0.0504, 0.3422, 0.6643], ["O", 0.876, 0.7699, 0.9599], ["O", 0.2285, 0.4843, 0.9428], ["Mg", 0.6602, 0.4663, 0.9182], ["Mg", 0.721, 0.8137, 0.6076], ["O", 0.8824, 0.9475, 0.6852], ["O", 0.7107, 0.6814, 0.4736], ["O", 0.6308, 0.9704, 0.6226], ["Mg", 0.9364, 0.4305, 0.5168], ["O", 0.2834, 0.3809, 0.7396], ["Mg", 0.2037, 0.6623, 0.9278], ["Sn", 0.2375, 0.2108, 0.751], ["O", 0.2397, 0.2305, 0.5597], ["O", 0.3229, 0.6464, 0.6765], ["O", 0.083, 0.0236, 0.818], ["Sn", 0.133, 0.3565, 0.5753], ["Mg", 0.8813, 0.2516, 0.5762], ["Mg", 0.0265, 0.1789, 0.8375], ["O", 0.8405, 0.6773, 0.723], ["Sn", 0.4567, 0.7253, 0.8928], ["O", 0.8581, 0.4334, 0.7755], ["O", 0.3776, 0.9846, 0.6396], ["O", 0.7082, 0.162, 0.8851], ["O", 0.8892, 0.8572, 0.5965], ["Mg", 0.9092, 0.8856, 0.5314], ["O", 0.4203, 0.8594, 0.7147], ["Mg", 0.5468, 0.1178, 0.745], ["Sn", 0.7851, 0.8008, 0.8289], ["O", 0.467, 0.7583, 0.5294], ["Mg", 0.4068, 0.4387, 0.9287], ["O", 0.8046, 0.4004, 0.555], ["O", 0.1427, 0.2744, 0.8723], ["Mg", 0.7328, 0.8245, 0.9253], ["Sn", 0.4513, 0.5946, 0.548], ["Sn", 0.7962, 0.1083, 0.6959], ["Sn", 0.0022, 0.886, 0.6437], ["Mg", 0.2496, 0.5941, 0.6201], ["O", 0.0191, 0.7055, 0.6514], ["Mg", 0.115, 0.143, 0.521], ["O", 0.7232, 0.179, 0.4796], ["O", 0.5969, 0.1357, 0.8048], ["O", 0.7464, 0.2088, 0.6458], ["O", 0.0351, 0.2843, 0.953], ["O", 0.3735, 0.6914, 0.9494], ["Mg", 0.968, 0.6849, 0.5912], ["Sn", 0.7215, 0.5525, 0.7572], ["Mg", 0.4248, 0.4853, 0.7499], ["O", 0.4415, 0.94, 0.7926], ["Sn", 0.0707, 0.8936, 0.8622], ["O", 0.2106, 0.743, 0.5884], ["Sn", 0.2408, 0.6558, 0.8174], ["O", 0.9234, 0.252, 0.6976], ["Sn", 0.2482, 0.9109, 0.601], ["O", 0.007, 0.016, 0.4985], ["O", 0.9716, 0.1146, 0.8916], ["O", 0.099, 0.7974, 0.7378], ["Mg", 0.3541, 0.8647, 0.5084], ["O", 0.2891, 0.1742, 0.9239], ["O", 0.7549, 0.9857, 0.9462], ["O", 0.1887, 0.0383, 0.7432], ["O", 0.5241, 0.1333, 0.5553], ["O", 0.3023, 0.1577, 0.8089], ["O", 0.7216, 0.9026, 0.5324], ["O", 0.5822, 0.4564, 0.7828], ["O", 0.6667, 0.8229, 0.7784], ["O", 0.514, 0.6869, 0.8294], ["O", 0.3502, 0.5144, 0.8056], ["O", 0.7532, 0.1366, 0.567], ["O", 0.5147, 0.509, 0.4986], ["Mg", 0.9788, 0.7031, 0.7643], ["O", 0.0865, 0.5805, 0.7958], ["O", 0.1742, 0.9799, 0.9018], ["O", 0.8163, 0.634, 0.8043], ["Mg", 0.358, 0.3055, 0.6799], ["O", 0.372, 0.876, 0.447], ["O", 0.9036, 0.4487, 0.6361], ["Mg", 0.0913, 0.4037, 0.9132], ["O", 0.8998, 0.8502, 0.7816], ["O", 0.6789, 0.2306, 0.7251], ["Mg", 0.2558, 0.98, 0.7983], ["O", 0.121, 0.1005, 0.9863], ["O", 0.5962, 0.1357, 0.9803], ["O", 0.0465, 0.5302, 0.4807], ["O", 0.0352, 0.4809, 0.7057], ["Mg", 0.822, 0.0385, 0.8932], ["O", 0.0664, 0.735, 0.8925], ["O", 0.229, 0.7455, 0.4864], ["O", 0.8671, 0.2382, 0.8195], ["O", 0.3821, 0.3828, 0.9878], ["O", 0.5827, 0.7543, 0.6503], ["Mg", 0.0229, 0.9686, 0.7623], ["O", 0.8746, 0.866, 0.46]]}, "definitions": "The barrier for holes is the channel's valence edge less the insulator's, and that for electrons is the insulator's conduction edge less the channel's. By our own rule, the glass's valence edge passes over one filled level for every 20 anions, which in oxides usually puts it 0.2 to 0.7 eV under the highest, and with nitrogen can put it further. Its conduction edge passes over up to as many empty levels that are spread over fewer than ten atoms.", "notes_on_the_results": {"why_null": "Most of this design's stacks have no gap, so charge can cross their interfaces and pin the line-up. The mean barriers are left null, as are those of each stack with no gap."}, "run_times": ["r²SCAN and HSE06 on the channel's crystal in our DFT code (8 atoms): 44 s on 16 vCPUs (Intel Xeon).", "melt, quench and vibrations of the glass with PET-MAD, 6 runs (120 atoms): 2,056 to 3,907 s each on 4 vCPUs (AMD EPYC).", "r²SCAN relaxation of the glass in our DFT code, 6 runs (120 atoms): 142 to 683 s each on 16 vCPUs (AMD EPYC, Intel Xeon).", "levels of the glass in our DFT code, once with HSE06 and twice with dielectric-dependent PBE0, 6 runs (120 atoms): 348 to 706 s each on 16 vCPUs (AMD EPYC, Intel Xeon).", "melt and quench of the insulator on the channel with PET-MAD, 10 runs (249 atoms): 599 to 1,864 s each on 16 vCPUs (AMD EPYC, Intel Xeon).", "r²SCAN relaxation of the stack in our DFT code, 10 runs (249 atoms): 312 to 778 s each on 16 vCPUs (AMD EPYC, Intel Xeon)."]}